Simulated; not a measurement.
{"formula": "Sr2Pd4SbAs3", "space_group": "P-4m2", "property": "relaxed structure and formation energy", "method": {"name": "r²SCAN", "program": "dft", "known_error": "On compounds other than oxides and halides in our tests, it missed measured formation enthalpies by 0.06 eV per atom and volumes by 1.6% on average. Its competing phases and elements may have used any of our builds. Put on one zero, their energies agreed within 0.13 meV per atom in nine of ten, but about one magnetic run in fifty ended in another state."}, "notes": ["A learned potential took the relaxation's first steps, and DFT finished it. No distortion of lower symmetry was looked for, except any that an order of spins or orbitals brings, so the crystal may be unstable against one.", "The values with spin–orbit coupling rest on a further run, with no atom moved. All the others leave it out.", "The hull is built from a list of measured and predicted phases of these elements, in the same method. Most of those were relaxed by a learned potential and then loosely by DFT, which in a few left the potential's cell as it was.", "In our tests the cohesive energies of 22 transition metals missed by 0.4 eV per atom on average, and a compound carries its elements' errors in proportion.", "The states at the Fermi level are averaged over about 0.1 eV.", "A label such as Pd1 counts that element's sites, in the structure's order.", "Our list of phases has no other structure of this formula, so none was compared."], "structure": {"cell": {"a": 4.472, "c": 10.411}, "sites": [["Sr", "2g", 0, 0.5, 0.239], ["Pd", "1a", 0, 0, 0], ["Pd", "1b", 0.5, 0.5, 0], ["Pd", "2g", 0, 0.5, 0.6359], ["Sb", "1c", 0.5, 0.5, 0.5], ["As", "1d", 0, 0, 0.5], ["As", "2g", 0, 0.5, 0.8752]], "relaxed_in": "r²SCAN", "before_relaxation": {"source": "a calculated one from the Alexandria database", "space_group": "P-4m2", "cell": {"a": 4.498, "c": 10.526}, "sites": [["Sr", "2g", 0, 0.5, 0.2376], ["Pd", "1a", 0, 0, 0], ["Pd", "1b", 0.5, 0.5, 0], ["Pd", "2g", 0, 0.5, 0.6369], ["Sb", "1c", 0.5, 0.5, 0.5], ["As", "1d", 0, 0, 0.5], ["As", "2g", 0, 0.5, 0.875]]}}, "values": {"formation_energy_eV_per_atom": -0.806, "energy_above_hull_meV_per_atom": 40, "cohesive_energy_eV_per_atom": 3.92, "band_gap_eV": 0.0, "states_at_fermi_level_per_eV_per_atom": 0.46, "unenhanced_sommerfeld_coefficient_mJ_per_K2_per_mol_of_atoms": 1.08, "density_g_per_cm3": 7.56, "volume_Å3_per_atom": 20.82, "magnetic_order": "none", "formation_energy_with_spin_orbit_eV_per_atom": -0.803, "band_gap_with_spin_orbit_eV": 0.0, "states_at_fermi_level_with_spin_orbit_per_eV_per_atom": 0.46, "dimensions_of_bonding": 3, "is_polar": false, "nearest_neighbours_Å": {"Pd–As": 2.49, "Pd–Sb": 2.65, "Sr–Pd": 3.35}, "neighbours": {"Sr": "8 Pd (4 at 3.35 and 4 at 3.42 Å), 6 As (4 at 3.38 and 2 at 3.52 Å) and 2 Sb at 3.52 Å [1 more As at 3.79 Å]", "Pd1 and Pd2": "4 As at 2.59 Å, 4 Pd at 3.16 Å and 4 Sr at 3.35 Å [PdAs₄ tetrahedron, angles 105 to 120°]", "Pd3": "3 As (1 at 2.49 and 2 at 2.65 Å), 2 Sb at 2.65 Å and 4 Sr at 3.42 Å", "Sb": "4 Pd at 2.65 Å, 4 As at 3.16 Å and 4 Sr at 3.52 Å", "As1": "4 Pd at 2.65 Å, 4 Sb at 3.16 Å and 4 Sr at 3.52 Å [distorted AsPd₄Sb₄Sr₄ cuboctahedron]", "As2": "5 Pd (1 at 2.49 and 4 at 2.59 Å) and 4 Sr at 3.38 Å"}, "lowest_mixture_of_other_formulas": [{"formula": "Sr2Pd3As3", "space_group": "Immm", "share_of_atoms": 0.8, "formation_energy_eV_per_atom": -0.951, "structure_is_by_analogy": true}, {"formula": "PdSb", "space_group": "P6_3/mmc", "share_of_atoms": 0.2, "formation_energy_eV_per_atom": -0.429, "structure_is_from": "the Materials Project"}], "energy_above_that_mixture_meV_per_atom": 40}, "notes_on_the_results": {"notes": ["Through its 6 As, Sr shares faces with 2 Sr, edges with 2 Sr, 9 Pd and 2 Sb, and corners with 8 Sr (Sr–As–Sr 127 to 139°), 10 Pd and 4 Sb. Through their 4 As, Pd1 and Pd2 each share edges with 4 Sr and 4 Pd, and corners with 8 Sr and 8 Pd (Pd–As–Pd 120°). Through its 3 As, Pd3 shares edges with 5 Sr and 2 Sb, and corners with 2 Sr, 10 Pd (Pd–As–Pd 107 to 120°) and 4 Sb. Through its 4 As, Sb shares edges with 4 Sr, 4 Pd and 4 Sb, and corners with 8 Sr, 8 Pd and 4 Sb (Sb–As–Sb 180°).", "The formation energy is relative to fcc Sr (ferromagnetic in r²SCAN, unlike the real metal; the moments lower that metal by about 8 meV per Sr atom), fcc Pd (ferromagnetic in r²SCAN, unlike the real metal; the moments lower that metal by about 10 meV per Pd atom), rhombohedral Sb and black As (not its usual form).", "No lower state came from starting with parallel or opposed spins."]}, "run_times": {"relaxation_and_ground_state": ["The learned potential PET-MAD, first guess at the structure, which DFT may not use (10 atoms): 9 s on 4 vCPUs (Intel Xeon).", "r²SCAN single point, 9 runs (10 atoms): from 15 s (196 k-points, light settings) to 57 s (432 k-points) on 4 vCPUs (Intel Xeon), summing to 4.1 min.", "r²SCAN single point, 3 runs (20 atoms, spin-polarised, light settings): from 14 s (98 k-points) to 96 s (128 k-points) on 16 vCPUs, summing to 2.3 min.", "r²SCAN relaxation (10 atoms, 196 k-points, 5 steps): 12 s on 16 vCPUs (Intel Xeon).", "r²SCAN single point with band energies (10 atoms, 256 k-points, bands at 121 k-points): 22 s on 16 vCPUs (Intel Xeon).", "r²SCAN single point with density of states (10 atoms, 147 k-points, 1,176-point k-mesh for the density of states): 27 s on 16 vCPUs (Intel Xeon).", "r²SCAN+SOC single point with density of states (10 atoms, 147 k-points, 1,176-point k-mesh for the density of states): 2.4 min on 16 vCPUs (Intel Xeon).", "Together these used 1.8 vCPU-hours."]}}